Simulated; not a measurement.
{"material": "GaN with Li on 2.08% of the cation sites and Zr on 4.17% of the cation sites, stress-free", "series": ["GaN with 1 Li on cation sites and 2 X on cation sites, in a cell of 48 formula units, stress-free: the element X changes", "GaN with n Li on cation sites and 2n Zr on cation sites, in a cell of 48 formula units, stress-free: the number n changes"], "method": "Plane-wave PAW DFT in our DFT code, with static nuclei, in a neutral periodic cell of 48 formula units, Ga45Zr2LiN48. Structures were searched with the learned potential PET-MAD, which also proposed the steps, and relaxed on r²SCAN+rVV10's forces at the k-point (¼, ¼, ¼). Values in r²SCAN, PBEsol and LDA are each relaxed again in that functional, on its own lattice, and HSE06's are single points on the r²SCAN+rVV10 structures. Energies, gaps and charges are taken on four k-points that include Γ, after a search for lower electronic states, which also tries spin in the main method, and in the others if the gap is narrow. A gap is between the last filled and the first empty level there, a defect's included. The smooth cutoff is centred at 570 eV, or 510 eV in HSE06. The cell's size and c/a are free, and it keeps its hexagonal or cubic shape. The cations are in one fixed quasi-random arrangement. Coordinations are Hoppe's effective ones, with their weighted bond lengths. The layered structure is the wurtzite's own cell, relaxed with each column's mean buckling held at zero, so it needn't be a minimum. Rock salt and zinc blende have a quasi-random arrangement of their own. Two cells' levels are lined up by the mean electrostatic potential at their N atoms. There is no vibrational, surface or interface energy.", "known_errors": ["The checks against measurements give mean differences, for r²SCAN+rVV10 unless another method is named. Our marks were set beforehand. A value's is in brackets, and changes between compositions or stresses have to be within 50% of their size, with 80% going the right way.", "The lattice constant a, against AlScN and GaScN films: 0.8% off on 13 values (mark 1%); the changes are 31% off; 9 of 9 go the right way. This met our marks.", "The ratio c/a, against AlScN, AlBN, GaScN and ZnMgO films: 0.9% off on 20 values (mark 1.5%); the changes are 33% off; 12 of 12 go the right way. This met our marks.", "The HSE06 gap, against AlScN, AlBN, AlYN and ZnMgO films: 12% off on 13 values (mark 10%); the changes are 39% off; 7 of 8 go the right way. This missed our marks.", "The dopant's share past which rock salt is lower than wurtzite, against where it first appears in films: 33% off on 4 values (mark 25%). This missed our marks. It's 49% against 35 to 40% in AlScN, 37% against 58% in ZnMgO, and 19% against 30% in AlCrN.", "Other dopants weren't checked, nor the effects of vacancies or strain.", "VASP's r²SCAN+rVV10 differs by 1% on 7 energies (of 339 meV per formula unit on average).", "In undoped crystals, on 33 energies (of 350 meV per formula unit on average), the differences from the RPA are 3% for r²SCAN+rVV10, 5% for r²SCAN, 9% for PBEsol, 6% for LDA and 4% for HSE06.", "A doped cell's stress-free phases are searched twice, the second time harder. So a lower form may remain.", "Another quasi-random arrangement of the dopants changed 36 energies between phases by 5% on average, and 27 meV per formula unit at most."], "energy_over_the_wurtzite_phase_meV_per_formula_unit": {"layered hexagonal (held flat)": {"r²SCAN+rVV10": 411.5, "r²SCAN": 417.4, "PBEsol": 390.1, "LDA": 404.9, "HSE06": 411.4, "methods_agree_on_the_sign": "yes"}, "rock salt": {"r²SCAN+rVV10": 771.3, "r²SCAN": 826.2, "PBEsol": 738.1, "LDA": 752.9, "HSE06": 832.2, "methods_agree_on_the_sign": "yes"}, "zinc blende": {"r²SCAN+rVV10": 25.0, "r²SCAN": 25.2, "PBEsol": 21.8, "LDA": 21.3, "HSE06": 30.5, "methods_agree_on_the_sign": "yes"}}, "lowest_of_these": {"r²SCAN+rVV10": "wurtzite", "r²SCAN": "wurtzite", "PBEsol": "wurtzite", "LDA": "wurtzite", "HSE06": "wurtzite"}, "changes": {"from": "GaN, stress-free", "the layered hexagonal (held flat) phase's energy over the wurtzite phase's, in meV per formula unit": {"r²SCAN+rVV10": -78.7, "r²SCAN": -78.0, "PBEsol": -78.0, "LDA": -82.1, "HSE06": -78.3, "methods_agree_on_the_sign": "yes"}, "the rock salt phase's energy over the wurtzite phase's, in meV per formula unit": {"r²SCAN+rVV10": -120.0, "r²SCAN": -120.9, "PBEsol": -122.4, "LDA": -127.7, "HSE06": -122.9, "methods_agree_on_the_sign": "yes"}, "the zinc blende phase's energy over the wurtzite phase's, in meV per formula unit": {"r²SCAN+rVV10": 11.3, "r²SCAN": 11.2, "PBEsol": 10.2, "LDA": 10.5, "HSE06": 11.6, "methods_agree_on_the_sign": "yes"}, "the wurtzite phase's gap, in eV": {"r²SCAN+rVV10": -0.45, "r²SCAN": -0.45, "PBEsol": -0.43, "LDA": -0.46, "HSE06": -0.44, "methods_agree_on_the_sign": "yes"}, "the wurtzite phase's last filled and first empty levels, in eV": {"HSE06": [0.37, -0.07]}}, "phases": {"wurtzite": {"search": "PET-MAD relaxed 51 starts, of which 51 kept this phase, and r²SCAN+rVV10 refined 2.", "r²SCAN+rVV10": {"a_A": 3.197, "c_A": 5.183, "c_over_a": 1.621, "mean_u": 0.378, "least_and_most_buckling_of_a_column_A": [0.56, 0.66], "volume_per_cation_site_A3": 22.94, "by_element": {"Ga": {"coordination": 4.0, "bond_A": 1.946, "bader_charge_e": 1.66}, "Zr": {"coordination": 4.0, "bond_A": 2.055, "bader_charge_e": 2.31}, "Li": {"coordination": 4.0, "bond_A": 2.027, "bader_charge_e": 0.87}, "N": {"coordination": 4.0, "bond_A": 1.952, "bader_charge_e": -1.67}}}, "r²SCAN": {"a_A": 3.204, "c_A": 5.195}, "PBEsol": {"a_A": 3.202, "c_A": 5.194}, "LDA": {"a_A": 3.172, "c_A": 5.148}, "gap_eV": {"r²SCAN+rVV10": 1.92, "r²SCAN": 1.91, "PBEsol": 1.46, "LDA": 1.67, "HSE06": 2.82}}, "layered hexagonal (held flat)": {"r²SCAN+rVV10": {"a_A": 3.32, "c_A": 4.706, "c_over_a": 1.417, "mean_u": 0.5, "least_and_most_buckling_of_a_column_A": [0.0, 0.0], "volume_per_cation_site_A3": 22.46, "by_element": {"Ga": {"coordination": 3.5, "bond_A": 1.941, "bader_charge_e": 1.7}, "Zr": {"coordination": 4.3, "bond_A": 2.082, "bader_charge_e": 2.33}, "Li": {"coordination": 3.4, "bond_A": 2.015, "bader_charge_e": 0.88}, "N": {"coordination": 3.6, "bond_A": 1.948, "bader_charge_e": -1.71}}}, "r²SCAN": {"a_A": 3.321, "c_A": 4.748}, "PBEsol": {"a_A": 3.327, "c_A": 4.716}, "LDA": {"a_A": 3.298, "c_A": 4.667}, "gap_eV": {"r²SCAN+rVV10": 1.8, "r²SCAN": 1.77, "PBEsol": 1.33, "LDA": 1.58, "HSE06": 2.62}, "last_filled_and_first_empty_levels'_shifts_from_the_wurtzite_phase_eV": {"HSE06": [0.18, -0.01]}}, "rock salt": {"search": "PET-MAD relaxed 51 starts, of which 51 kept this phase, and r²SCAN+rVV10 refined 2.", "r²SCAN+rVV10": {"a_A": 4.234, "volume_per_cation_site_A3": 18.98, "by_element": {"Ga": {"coordination": 5.9, "bond_A": 2.108, "bader_charge_e": 1.75}, "Li": {"coordination": 6.0, "bond_A": 2.22, "bader_charge_e": 0.89}, "Zr": {"coordination": 5.9, "bond_A": 2.173, "bader_charge_e": 2.4}, "N": {"coordination": 5.9, "bond_A": 2.113, "bader_charge_e": -1.76}}}, "r²SCAN": {"a_A": 4.243}, "PBEsol": {"a_A": 4.243}, "LDA": {"a_A": 4.205}, "gap_eV": {"r²SCAN+rVV10": 1.04, "r²SCAN": 1.02, "PBEsol": 0.44, "LDA": 0.46, "HSE06": 1.84}, "last_filled_and_first_empty_levels'_shifts_from_the_wurtzite_phase_eV": {"HSE06": [-0.21, -1.19]}}, "zinc blende": {"search": "PET-MAD relaxed 51 starts, of which 51 kept this phase, and r²SCAN+rVV10 refined 2.", "r²SCAN+rVV10": {"a_A": 4.512, "volume_per_cation_site_A3": 22.97, "by_element": {"Ga": {"coordination": 4.0, "bond_A": 1.946, "bader_charge_e": 1.65}, "Li": {"coordination": 4.0, "bond_A": 2.03, "bader_charge_e": 0.87}, "Zr": {"coordination": 4.0, "bond_A": 2.053, "bader_charge_e": 2.28}, "N": {"coordination": 4.0, "bond_A": 1.952, "bader_charge_e": -1.66}}}, "r²SCAN": {"a_A": 4.522}, "PBEsol": {"a_A": 4.52}, "LDA": {"a_A": 4.478}, "gap_eV": {"r²SCAN+rVV10": 1.78, "r²SCAN": 1.77, "PBEsol": 1.34, "LDA": 1.54, "HSE06": 2.65}, "last_filled_and_first_empty_levels'_shifts_from_the_wurtzite_phase_eV": {"HSE06": [-0.04, -0.21]}}}, "r²SCAN+rVV10_structure_of_the_wurtzite_phase": {"cell_A": [[9.592, 0.0, 0.0], [0.0, 11.075, 0.0], [0.0, 0.0, 10.367]], "fractional_positions": {"Ga": "0.9985 0.0003 0.0015; 0.1651 0.2507 0.0009; 0.0002 0.1666 0.2501; 0.1650 0.4185 0.2492; 0.9953 0.0001 0.5002; 0.1634 0.2551 0.5008; 0.9997 0.1669 0.7509; 0.1622 0.4181 0.7516; 0.9991 0.5009 0.0011; 0.1656 0.7480 0.0020; 0.9946 0.6674 0.2484; 0.1621 0.9129 0.2441; 0.9976 0.5004 0.4990; 0.1625 0.7449 0.4994; 0.9988 0.6669 0.7507; 0.1623 0.9150 0.7548; 0.3338 0.9983 0.0040; 0.5011 0.2487 0.0045; 0.3316 0.1700 0.2455; 0.5035 0.4195 0.2499; 0.5035 0.2513 0.4954; 0.3302 0.1641 0.7551; 0.3310 0.5019 0.0044; 0.5010 0.7485 0.0041; 0.3366 0.6693 0.2485; 0.5047 0.9109 0.2443; 0.3301 0.5031 0.4945; 0.5060 0.7438 0.4981; 0.3305 0.6720 0.7511; 0.5027 0.9144 0.7543; 0.6679 0.9996 0.0010; 0.8337 0.2507 0.0016; 0.6681 0.1659 0.2490; 0.8313 0.4172 0.2484; 0.6719 0.9988 0.4997; 0.8337 0.2503 0.4997; 0.6702 0.1618 0.7513; 0.8378 0.4164 0.7517; 0.6699 0.5029 0.0080; 0.8333 0.7502 0.0046; 0.8335 0.9131 0.2481; 0.6722 0.5051 0.4926; 0.8309 0.7489 0.4973; 0.6706 0.6713 0.7499; 0.8350 0.9161 0.7511", "Zr": "0.3330 0.9987 0.4941; 0.5005 0.4174 0.7451", "Li": "0.6676 0.6672 0.2486", "N": "0.0001 0.0021 0.1888; 0.1653 0.2518 0.1885; 0.0011 0.1667 0.4398; 0.1646 0.4185 0.4381; 0.0007 0.0013 0.6888; 0.1676 0.2508 0.6898; 0.0000 0.1669 0.9385; 0.1667 0.4169 0.9391; 0.9995 0.4995 0.1884; 0.1658 0.7471 0.1890; 0.9981 0.6648 0.4384; 0.1564 0.9110 0.4350; 0.9999 0.5003 0.6879; 0.1645 0.7517 0.6882; 0.9999 0.6660 0.9376; 0.1662 0.9163 0.9419; 0.3322 0.0008 0.1952; 0.4999 0.2494 0.1913; 0.3319 0.1766 0.4357; 0.5006 0.4186 0.4441; 0.3319 0.9977 0.6945; 0.4997 0.2387 0.6857; 0.3331 0.1663 0.9421; 0.4989 0.4166 0.9433; 0.3331 0.4998 0.1915; 0.4935 0.7520 0.1855; 0.3326 0.6689 0.4386; 0.5095 0.9121 0.4360; 0.3234 0.5060 0.6848; 0.4992 0.7502 0.6895; 0.3326 0.6661 0.9379; 0.5003 0.9173 0.9405; 0.6678 0.0007 0.1884; 0.8349 0.2481 0.1892; 0.6675 0.1656 0.4385; 0.8346 0.4144 0.4381; 0.6675 0.9978 0.6884; 0.8330 0.2497 0.6888; 0.6667 0.1671 0.9390; 0.8337 0.4164 0.9386; 0.6675 0.4923 0.1890; 0.8401 0.7540 0.1861; 0.6689 0.6670 0.4444; 0.8342 0.9169 0.4380; 0.6770 0.5040 0.6865; 0.8363 0.7524 0.6884; 0.6671 0.6667 0.9373; 0.8334 0.9176 0.9379"}}, "run_times": ["one phase's search with PET-MAD, and its r²SCAN+rVV10 relaxations in our DFT code, 6 runs (96 atoms): 152 to 497 s each on 8 vCPUs (Intel Xeon).", "one route's r²SCAN+rVV10 relaxations and elastic bands in our DFT code, with starts and steps from PET-MAD (96 atoms): 1,722 s on 8 vCPUs (Intel Xeon).", "r²SCAN+rVV10 single points in our DFT code, with a search for lower electronic states and Bader charges (96 atoms): 1,359 s on 8 vCPUs (Intel Xeon).", "the phases, bands and saddle relaxed again in r²SCAN, in our DFT code, with steps from PET-MAD (96 atoms): 891 s on 8 vCPUs (AMD EPYC).", "r²SCAN single points in our DFT code, with a search for lower electronic states (96 atoms): 536 s on 8 vCPUs (AMD EPYC).", "the phases, bands and saddle relaxed again in PBEsol, in our DFT code, with steps from PET-MAD (96 atoms): 1,212 s on 8 vCPUs (Intel Xeon).", "PBEsol single points in our DFT code, with a search for lower electronic states (96 atoms): 286 s on 8 vCPUs (Intel Xeon).", "the phases, bands and saddle relaxed again in LDA, in our DFT code, with steps from PET-MAD (96 atoms): 634 s on 8 vCPUs (Intel Xeon).", "LDA single points in our DFT code, with a search for lower electronic states (96 atoms): 290 s on 8 vCPUs (AMD EPYC).", "HSE06 single points in our DFT code, with a search for lower electronic states (96 atoms): 59 s on one H100."]}